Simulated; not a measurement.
{"compound": "Ru(GeCl3)2(CO)4", "formula": "C4Cl6Ge2O4Ru", "g_per_mol": 571.1, "ligands_with_charges_guessed_from_their_bond_lengths": {"GeCl3": "[Cl][Ge-]([Cl])[Cl], bound by 1 Ge", "CO": "[C-]#[O+], bound by 1 C"}, "crystal": "The start is a measured structure (Ball and Bennett, 1972, Inorganic Chemistry 11 1806; COD 4343636). As it's used here, it's in P2_1 and is made of molecules, with 4 C4Cl6Ge2O4Ru in a primitive cell.", "method": "Plane-wave PAW DFT in VASP 6.6.1, at 520 eV, without spin–orbit coupling. rev-vdW-DF2 relaxed the crystal, with its cell and in its starting symmetry unless a mode at Γ proved clearly unstable, and the free molecule. r²SCAN-D4, r²SCAN+rVV10 and, in all but the dearest crystals, PBE0-D4 are single points on those structures. The compound is taken to stay this crystal and to evaporate whole: melting, other crystal forms, the loss of a ligand and decomposition weren't calculated, so a value doesn't show that it can be sublimed. Each molecule is in a cube that keeps it over 9 Å from its images, with a dipole correction. The crystal's k-mesh is 2×2×2 for its energies, in a primitive cell of 9.7×12.4×12.8 Å. PBE0's exact exchange is cut off at 7 Å in both phases. No larger or smaller molecule was tried in the vapour. Its vibrations weren't calculated, so it has no vapour pressure, and the crystal's stability is untested.", "known_errors": ["In a check against measurements, rev-vdW-DF2 met our marks for enthalpies and temperatures, but missed our mark for changes between like compounds. They're mostly halides, carbonyls, cyclopentadienyls and β-diketonates, with no amide or alkoxide. Some vibrations, single points and gases' shapes were redone after its first scores.", "On 69 measured crystals the enthalpy's mean error was 13% in rev-vdW-DF2, 13% in r²SCAN-D4, 19% in r²SCAN+rVV10 and 11% in PBE0-D4, with biases of +8%, +3%, +17% and +3%. Part of that is the measurements', as two of one compound differ by 13% on average, in the 39 that have several. In rev-vdW-DF2 the change between 92 like pairs was off by 14 kJ/mol (81% of its mean size), with the right sign in 40 of the 53 changes of 10 kJ/mol or more.", "On 29, the kelvins at which a measured pressure is reached were off by 8%, 12%, 8% and 12%, in that order of methods, and the pressures by a mean 1.0, 1.6, 1.0 and 1.7 powers of ten. For the 16 metal-organics, hypothetical packings included, log10 of the calculated pressure over the measured one averaged +1.2, +1.9, +0.1 and +2.4, and 9 M(acac)3's entropies of sublimation were 12 to 20% too high, which r²SCAN+rVV10's high enthalpies offset.", "Hypothetical packings were off by 24% in 25 enthalpies and 15% in 6 temperatures, in rev-vdW-DF2. The worst temperature, ZrBr4's, was off by -44%.", "A second DFT program, our DFT code, repeated 44 early crystals' static energies on the same structures. It differed by a mean 1.5% in r²SCAN+rVV10, but was always lower in rev-vdW-DF2: by 4 to 7% for compounds with carbon, and by up to 18% for halides.", "In small crystals, 680 eV (six tested) or finer grids (five) moved the static energies by 0.6% at most. Another 3 Å on the least vacuum and the mesh's least repeat (eleven) moved them by up to 0.3%, or 2% in SbI3. A larger cell for the vibrations moved six crystals' entropies by up to 1.6%, and their lowest optical modes by up to 7%, but in 39 whose first cell had forces of over 0.04 eV/Å it moved the entropy by up to 6%, and in 17 of those a low mode by 10 to 58%. ", "For a random 30 early molecules of over 35 atoms, a longer search of the gas's shapes, from another seed, gained at most 0.6 kJ/mol (0.3% of the static energy). "], "spin": {"net_unpaired_electrons": "0", "about": "No other spin of the crystal's own molecule was calculated."}, "sublimation": [{"change": "Ru(GeCl3)2(CO)4, crystal → Ru(GeCl3)2(CO)4, gas", "static_energy_kJ_per_mol": {"rev-vdW-DF2": 107.5, "r²SCAN-D4": 101.0, "r²SCAN+rVV10": 114.1, "PBE0-D4": 113.1, "range": "13.1 kJ/mol, 12% of their mean size"}, "enthalpy_at_298_K_kJ_per_mol_guessed_as_2RT_less": {"rev-vdW-DF2": 102.5, "r²SCAN-D4": 96.0, "r²SCAN+rVV10": 109.2, "PBE0-D4": 108.2, "range": "13.2 kJ/mol, 13% of their mean size"}}], "parts_of_the_first_static_energy_kJ_per_mol": {"parting_the_rigid_molecules_in_rev-vdW-DF2": 114.8, "their_relaxing_in_the_gas_in_rev-vdW-DF2": -7.3, "the_D4_term_of_r²SCAN-D4": 60.7, "the_D4_term_of_PBE0-D4": 111.9}, "in_rev-vdW-DF2": {"mean_bonds_Å": {"measured": {"Ru–C": 1.958, "Ru–Ge": 2.473}, "relaxed_crystal": {"Ru–C": 1.963, "Ru–Ge": 2.539}, "gas": {"Ru–C": 1.958, "Ru–Ge": 2.548}}, "crystal": {"density_g_per_cm3": 2.46, "short_contacts_between_molecules_Å": {"Cl···Cl": 3.39, "Cl···C": 3.39, "O···O": 2.92, "Ru···Cl": 4.13}, "space_group": "P2_1", "hall_symbol": "P 2yb", "cell_Å_and_degrees": [9.673, 12.441, 12.815, 90.0, 91.243, 90.0], "fractional_sites": "Ru 0.4526 0.0014 0.6593; Ru 0.9526 0.9826 0.1791; Ge 0.4725 0.2042 0.6818; Ge 0.4311 0.9755 0.8547; Ge 0.9963 0.1807 0.1457; Ge 0.9903 0.0148 0.3727; Cl 0.4320 0.2799 0.8313; Cl 0.6763 0.2655 0.6409; Cl 0.3327 0.2944 0.5758; Cl 0.4419 0.8084 0.9043; Cl 0.2388 0.0361 0.9180; Cl 0.5936 0.0523 0.9493; Cl 0.9118 0.2942 0.2573; Cl 0.8989 0.2315 0.9968; Cl 0.2114 0.2295 0.1325; Cl 0.8244 0.0907 0.4583; Cl 0.0344 0.8704 0.4645; Cl 0.1669 0.1201 0.4052; O 0.4827 0.0317 0.4199; O 0.1353 0.0419 0.6558; O 0.7694 0.9850 0.7052; O 0.4284 0.7542 0.6343; O 0.9143 0.9606 0.9384; O 0.9151 0.7405 0.2293; O 0.6485 0.0525 0.2146; O 0.2720 0.9540 0.1742; C 0.4717 0.0232 0.5084; C 0.2519 0.0261 0.6556; C 0.6532 0.9916 0.6869; C 0.4358 0.8456 0.6446; C 0.9283 0.9673 0.0272; C 0.9251 0.8302 0.2106; C 0.7593 0.0244 0.2003; C 0.1542 0.9637 0.1746"}, "gas": {"Ru(GeCl3)2(CO)4": {"search": "The learned potential OrbMol-v2 relaxed 32 shaken starts, with any groups turned, and no other isomer tried. DFT relaxed the shape that it has in the crystal's start, and the potential's lowest. They ended within 0.3 kJ/mol.", "ligand_atoms_at_bonding_distance": "Ru has 4 C and 2 Ge", "dipole_D": 5.28, "structure_Å": "Ru -1.182 -0.112 0.057; Ge 0.781 -1.100 1.347; Ge 0.427 1.215 -1.406; Cl 2.506 -1.613 0.141; Cl 1.517 0.101 2.994; Cl 0.206 -2.998 2.262; Cl -0.579 2.962 -2.244; Cl 1.215 0.158 -3.127; Cl 2.133 2.054 -0.366; O -3.096 -1.609 1.991; O -0.699 -2.568 -1.783; O -0.995 2.407 1.865; O -3.519 0.980 -1.671; C -2.366 -1.077 1.281; C -0.881 -1.656 -1.110; C -1.066 1.471 1.204; C -2.638 0.602 -1.039"}}}, "run_times": ["r²SCAN single point on a molecule, to choose its spin, in VASP (17 atoms): 64 s on 16 vCPUs (AMD EPYC).", "rev-vdW-DF2 relaxation of a crystal and its cell in VASP (68 atoms): 5,056 s on 16 vCPUs (AMD EPYC).", "single points on a crystal, up to r²SCAN+rVV10, in VASP (68 atoms): 1,044 s on 16 vCPUs (AMD EPYC).", "single points on a crystal, up to PBE0, in VASP (68 atoms): 6,132 s on 32 vCPUs (AMD EPYC).", "rev-vdW-DF2 single point on a molecule in its crystal's shape, in VASP, 2 runs (17 atoms): 103 to 118 s each on 16 vCPUs (AMD EPYC).", "a search of a molecule's shapes, with the learned potential OrbMol-v2 (17 atoms): 45 s on 8 vCPUs (AMD EPYC).", "rev-vdW-DF2 relaxation of a molecule in VASP, 2 runs (17 atoms): 1,561 to 2,244 s each on 16 vCPUs (AMD EPYC, Intel Xeon).", "single points on a molecule, up to r²SCAN+rVV10, in VASP (17 atoms): 371 s on 16 vCPUs (AMD EPYC).", "single points on a molecule, up to PBE0, in VASP (17 atoms): 168 s on 16 vCPUs (Intel Xeon)."]}